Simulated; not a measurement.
{"formula": "C8H9CuN5O3S", "space_group": "P-1", "property": "refractive index and optical absorption", "method": {"name": "r²SCAN+rVV10 by independent particles, moved to HSE06's gap, without excitons, local fields, phonons or spin–orbit coupling", "program": "dft", "known_error": "We have no test on magnets, and in our tests on 54 other crystals with direct gaps over 1.2 eV, it missed the refractive index measured below the gap by 3% on average."}, "notes": ["In a magnet one shift for all transitions is crude, and those within an ion's own shell, which colour many such crystals, are missing. Local fields, which are strong in a molecule or a molecular ion, would lower the index most along its bonds, and can halve the birefringence, though they hardly changed a carbonate's.", "The onsets share the error of HSE06's gap. In our tests on nine magnetic oxides of copper, HSE06's gap was always wider than the measured one, by 1.4 eV on average.", "Coordinates of k are in the reciprocal axes of the conventional cell.", "The remaining notes are on the crystal's structure and ground state.", "Without a U, the gap in r²SCAN+rVV10 of a compound with moments on an open d shell can be several times too narrow.", "r²SCAN+rVV10 can choose the wrong magnetic order, or give one to a crystal that really has none."], "caution": "The crystal's structure or ground state is in some doubt; see the notes after the results.", "values": {"refractive_index_at_long_wavelengths": 1.97, "electronic_permittivity": 3.9, "refractive_index_at_589_nm": 2.13, "refractive_index_at_589_nm_by_polarisation": {"at 30° from a": 1.72, "at 50° from b": 2.06, "at 42° from c": 2.52}, "birefringence_at_long_wavelengths": 0.603, "birefringence_at_589_nm": 0.804, "abbe_number": null, "onset_of_direct_absorption_at_1_per_μm_eV": 2.65, "onset_above_band_gap_eV": 0.32, "onset_of_direct_absorption_at_10_per_μm_eV": 3.4, "direct_absorption_at_589_nm_per_μm": 0, "efficiency_of_an_ideal_solar_cell_0.5_μm_thick_by_direct_absorption_percent": 10.3}, "structure": {"cell": {"a": 7.417, "b": 8.26, "c": 9.583, "alpha": 74.9, "beta": 88.97, "gamma": 73.07}, "sites": [["Cu", "2i", 0.0151, 0.1577, 0.0734], ["C", "2i", 0.1549, 0.1851, 0.7779], ["C", "2i", 0.1834, 0.513, 0.0966], ["C", "2i", 0.1962, 0.2845, 0.5189], ["C", "2i", 0.2384, 0.6844, 0.7179], ["C", "2i", 0.2542, 0.5159, 0.9554], ["C", "2i", 0.3857, 0.5553, 0.6835], ["C", "2i", 0.3991, 0.3793, 0.9275], ["C", "2i", 0.466, 0.4001, 0.7898], ["O", "2i", 0.1174, 1.0011, 0.2685], ["O", "2i", 0.3611, 0.1028, 0.2452], ["O", "2i", 0.3457, 0.8967, 0.4348], ["N", "2i", 0.0181, 0.3347, 0.7663], ["N", "2i", 0.0566, 0.6548, 0.1076], ["N", "2i", 0.1739, 0.6649, 0.8498], ["N", "2i", 0.2458, 0.1607, 0.6606], ["N", "2i", 0.2788, 0.0006, 0.3173], ["H", "2i", 0.0615, 0.2845, 0.4743], ["H", "2i", 0.1717, 0.8072, 0.6383], ["H", "2i", 0.1819, 0.4176, 0.525], ["H", "2i", 0.2336, 0.399, 0.1884], ["H", "2i", 0.3081, 0.2452, 0.4488], ["H", "2i", 0.3582, 0.052, 0.6724], ["H", "2i", 0.4343, 0.5799, 0.5751], ["H", "2i", 0.4582, 0.2609, 1.0136], ["H", "2i", 0.4184, 0.7027, 0.2339], ["S", "2i", 0.2281, 0.0177, 0.9394]], "relaxed_in": "r²SCAN+rVV10", "starting_structure": "a measured one from the Crystallography Open Database"}, "ground_state": {"method": "r²SCAN+rVV10", "program": "dft", "energy_above_hull_meV_per_atom": 383, "magnetic_order": "ferromagnetic", "kind_of_order_is_decided_in_this_method": false}, "notes_on_the_results": {"notes": ["Every transition is moved up by 1.14 eV, which makes the least direct gap 2.37 eV, as in HSE06. The band gap in HSE06 is 2.32 eV, and without a phonon or the flip of a spin nothing is absorbed between the two.", "The transition across r²SCAN+rVV10's least direct gap, at the zone-boundary point k = (0, 0.5, 0.5), is forbidden or nearly so: its Kane energy 2|p|²/m is under 0.01 eV. The first transition at that point whose mean Kane energy is 1 eV or more lies 1.07 eV higher.", "Some polarisation reaches 1 per μm at 2.42 eV, and at 3.32 eV all of them do, a spread of 0.91 eV. The first polarisation lies at 28° from b and the last at 39° from c, 69° apart. In between, the strongest absorption falls back to 0.51 per μm, at 2.62 eV.", "Up to 9 eV, the mean ε₂, smoothed by 0.1 eV, has peaks of 6.1 at 3.6 eV, 2.4 at 4.7 eV, 3.8 at 6.8 eV and 1.8 at 7.5 eV.", "The mean index rises by 0.1827 from 656 to 486 nm, for an Abbe number of 6.2, which doesn't count, since the crystal absorbs at or near those wavelengths.", "Sunlight (AM1.5G) offers 8.6 mA/cm² above the band gap of 2.32 eV, of which a film 500 nm thick on a mirror, with no reflection at its front, absorbs 5.6. With only the radiative loss of a perfect absorber with that gap, a film's efficiency would be 10.3%.", "The remaining notes are on the crystal's structure and ground state.", "Its volume ends 7% smaller than in the measured structure from which it began. The calculation leaves out thermal and zero-point expansion.", "The magnetic order is undecided, since the lowest states are too close to rank with confidence.", "The gap depends on the order: in r²SCAN+rVV10 and on the same k-points, another state, with opposed spins and no net moment, has a gap that is 0.08 eV wider."]}, "run_times": {"this_property": ["HSE06 single point with band energies (54 atoms, 18 k-points, bands at 7 k-points, spin-polarised): 55 s on 32 vCPUs (AMD EPYC).", "r²SCAN+rVV10 single point with independent-particle optics (54 atoms, 72 k-points, 241 bands, k·p interpolation between the k-points, spin-polarised): 2.2 min on 16 vCPUs (AMD EPYC).", "r²SCAN+rVV10 single point with independent-particle optics (54 atoms, 72 k-points, 1 k-point for the optics, 65 empty bands, spin-polarised): 99 s on 16 vCPUs (AMD EPYC).", "Together these used 92 vCPU-minutes."]}}